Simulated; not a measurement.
{"formula": "YCuS2", "space_group": "P3m1", "property": "lattice thermal conductivity", "of": {"temperature_K": 600}, "method": {"name": "the phonons' Boltzmann equation with three-phonon, four-phonon and isotope scattering, and wave-like tunnelling between branches, on forces from r²SCAN", "program": "The DFT code, phono3py 4.13 and FourPhonon 1.3, with our own scripts for the force constants", "known_error": "In our tests near 300 K, some in PBEsol, crystals that were too anharmonic for this method or had imaginary modes came out at 0.3 to 4 times the measured value."}, "notes": ["The crystal is taken as perfectly ordered, and any mixing of its elements on one kind of site, as in a solid solution, would usually lower the conductivity, and greatly if their masses differ widely.", "An element's sites are numbered in the order in which the structure lists them.", "Wavevectors q are in the reciprocal axes of the conventional cell.", "The remaining notes are on the crystal's structure and ground state.", "r²SCAN puts Cu's and Ag's filled d levels too high, so such a compound's gap is typically 0.6 to 1.1 eV too narrow, and can close."], "caution": "Some of these results are doubtful; see the notes after them.", "values": {"conductivity_W_per_m_K": null}, "structure": {"cell": {"a": 3.911, "c": 6.115}, "sites": [["Y", "1a", 0, 0, 0], ["Cu", "1b", "1/3", "2/3", 0.3918], ["S", "1b", "1/3", "2/3", 0.7656], ["S", "1c", "2/3", "1/3", 0.273]], "relaxed_in": "r²SCAN", "starting_structure": "a calculated one from the Alexandria database"}, "ground_state": {"method": "r²SCAN", "program": "dft", "energy_above_hull_meV_per_atom": 5, "magnetic_order": "none"}, "notes_on_the_results": {"notes": ["The conductivity isn't settled, since at 600 K the calculated widths of its phonons are on average 9.4% of their frequencies, and we trust this perturbation theory only up to 8%. Without four-phonon scattering, whose calculated rates are unsure once they are so high, the mean width would be 5.5%. The fitted force constants give no imaginary phonon.", "The solution itself came to 1.44 W/(m K), as a mean over directions. That and the figures below may be far off, and count as no values. In our tests, crystals that were too anharmonic mostly came out at 0.4 to 0.9 times their measured conductivities, but CuI at 4 times. The force constants were fitted to the forces in 150 randomly displaced supercells, with Born charges found by perturbation theory with r²SCAN.", "By direction, the solution came to 1.55 W/(m K) in the plane of a and b, and 1.22 along c.", "The heat capacity is 2.00 MJ/(m³ K). In displacements as large as classical thermal motion's, the cubic forces are 29% of the harmonic ones. The strongest bonds set that figure, which says little of a loosely held atom. Over all the modes, most of which carry little heat, the phonons' widths are on average 9.4% of their frequencies, and would be 5.5% without four-phonon scattering. Four-phonon collisions make 29% of the scattering of those that carry the heat.", "Half of the heat is carried by phonons below 39 cm⁻¹, and nine tenths below 123, in a spectrum that reaches 364 and whose widest gap runs from 192 to 213. Half is carried by free paths of over 21 nm, in modes that hold 0.48% of the heat capacity. Half is carried by phonons that are faster than 2.6 km/s, and half by those that live longer than 7.0 ps. These medians follow whichever modes still carry the heat, so more scattering can raise them.", "By frequency, in steps of 20 cm⁻¹ from zero, the shares of the heat are 20, 31, 22, 8, 4, 5, 4, 1, 1 and 0%, with 5% above 200. By branch, counted from the lowest at each wavevector, the first 6 carry 40, 28, 15, 3, 8 and 1%, and the other 6 together 5%.", "These are the 8 modes with the largest shares of the heat on this mesh of 3,971 wavevectors, each with its number of equivalent wavevectors, its frequency, speed and lifetime, and their joint share: branch 1 at q = (1/19, 0, 0), ×6, 13 cm⁻¹, 2.6 km/s, 120 ps, 9.1%; branch 2 at q = (1/19, 0, 0), ×6, 17 cm⁻¹, 3.2 km/s, 31 ps, 3.6%; branch 1 at q = (0, 0, 1/11), ×2, 12 cm⁻¹, 2.3 km/s, 120 ps, 2.5%; branch 2 at q = (0, 0, 1/11), ×2, 12 cm⁻¹, 2.3 km/s, 120 ps, 2.5%; branch 3 at q = (1/19, 0, 0), ×6, 29 cm⁻¹, 5.5 km/s, 6.5 ps, 2.2%; branch 3 at q = (0, 1/19, 1/11), ×6, 36 cm⁻¹, 4.8 km/s, 9.4 ps, 2.1%; branch 1 at q = (1/19, 0, 1/11), ×6, 18 cm⁻¹, 2.7 km/s, 29 ps, 2.0%; branch 1 at q = (1/19, 1/19, 1/11), ×12, 30 cm⁻¹, 3.1 km/s, 13 ps, 2.0%. The modes nearest Γ also stand for the longer waves that the mesh misses, so their shares, and those of the lowest frequencies, depend on the mesh. The four-phonon rates are sampled at random, so the lifetime and share of a mode that is scattered mostly that way can be far off.", "It would be 48% higher without four-phonon scattering, the same with one isotope of each element, and 1% lower by relaxation times, which treat every collision as resisting the flow. Tunnelling between modes gives 13% of it, or 0.19 W/(m K), which is left out of the shares of the heat above. Our own correction for the longest sound waves, which phono3py's mesh samples poorly, gives 12% of the conductivity. In grains of 100 nm, whose walls scatter every phonon, it is 1.10 W/(m K), or 76% as much. That includes 0.19 W/(m K) of tunnelling, which was calculated again with the walls' scattering added to the modes' widths. Of the heat in those grains, tunnelling aside, half is carried below 50 cm⁻¹ and nine tenths below 137, and the lowest three branches carry 77%. With tunnelling, the conductivity within such a grain is 1.22 W/(m K) along a, 1.22 along b and 0.86 along c. Tunnelling isn't calculated again for the mean values without four-phonon scattering and with one isotope of each element, but is held at 0.19 W/(m K).", "By the fitted force constants, the lowest optical mode at Γ is 84 cm⁻¹, moving the atoms mostly perpendicular to c, with 64% of its kinetic energy on Cu and 27% on Y; and the lowest mode of the waves that double the cell, at A, is 41 cm⁻¹, moving the atoms mostly perpendicular to c, with 41% of its kinetic energy on Cu, 36% on Y and 23% on S (12% on S2 and 11% on S1). A mode can be low because its atoms are heavy, so these shares needn't show which atom is held most loosely.", "At 600 K its phonons are strongly damped. Heat then also shifts their frequencies, which is left out, and can change the value by a third or more.", "A separate calculation of its harmonic spectrum, by frozen waves, found no imaginary mode at its own wavevectors.", "The remaining notes are on the crystal's structure and ground state.", "The crystal lies 5 meV per atom above another structure of this formula, one from the Materials Project in space group Pnma."]}, "run_times": {"this_property": ["Drawing of randomly displaced supercells: 1 s on 4 vCPUs (AMD EPYC).", "r²SCAN single point, 140 runs: from 7 s (16 atoms, 20 k-points) to 53 s (28 atoms, 15 k-points) on 4 vCPUs, summing to 54 min.", "r²SCAN single point, 14 runs: from 7 s (28 atoms, 20 k-points) to 42 s (32 atoms, 36 k-points) on 16 vCPUs, summing to 4.0 min.", "r²SCAN DFPT permittivity and Born charges with their ground state (4 atoms, 240 k-points, further k-points of its own for the field's response): 16 s on 4 vCPUs (AMD EPYC).", "phono3py and FourPhonon, phonon Boltzmann transport with three-phonon scattering and randomly sampled four-phonon processes, after a fit of force constants to given forces (4 atoms, 3,971 three-phonon q-points): 3.9 min on 16 vCPUs (AMD EPYC).", "Together these used 5.7 vCPU-hours."]}}